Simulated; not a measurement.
{"conductor": "OsSi (CsCl type)", "space_group": "Pm-3m (221)", "shape": "a free-standing (110) film", "atoms_in_the_bare_cut's_repeat": "OsSi", "nominal_thickness_nm_at_r²SCAN's_lattice": 0.21, "series": ["The (110) films of OsSi (CsCl type)"], "about": "The ballistic conductance counts the channels that are open along the current, with the atoms at rest. It's the most that this perfect periodic structure could pass, with ideal contacts, and isn't a resistivity: a real line conducts far less once it's longer than a mean free path, and roughness can scatter its surface's states most.", "method": "Plane-wave PAW DFT in VASP, in r²SCAN, PBEsol and RPBE, at 450 eV, with the datasets Si and Os, about 15 Å of vacuum and no dipole correction. The structure is r²SCAN's, and in PBEsol and RPBE it's scaled evenly to that method's own bulk volume, without being relaxed again. The self-consistent run, which gives the work function, has a Gaussian smearing of 0.06 eV, and k-points that span 60 Å or more. In its fixed potential we took the bands and their slopes at 422 k-points in r²SCAN, on a mesh that is 2 times as fine near the Fermi level. Our own script then continued each level linearly across its cell of that mesh, found the chemical potential at 300 K, and averaged the number of open channels over the electrons' energies. The bulk's values are calculated likewise, along the same direction. The nominal thickness is that of a layer that holds the conductor's atoms at the bulk's mean volume for an atom. The excess energy is at 0 K, over as much of the bulk crystal as its atoms make. 1 fΩ m² is 10⁻¹⁵ Ω m², and one quantum is 77.5 µS.", "structure_found_by": "It's a flat cut through the crystal. It keeps r²SCAN's bulk lattice along its plane, in the shortest repeat. PBEsol relaxed all its atoms, both as cut and from a shaken start with no symmetry. The shaken one ended no lower, to within 3 meV, so r²SCAN then relaxed the other. Longer repeats and other packings weren't searched, so it needn't be the lowest form, and a real film might reconstruct or break up. r²SCAN's relaxation has 0.1 eV of smearing, and k-points that span 40 Å or more. With those it also tried a start with parallel moments. The cell is 0.225 eV lower with moments, so it was relaxed again with them, and the other methods start from those. Each method's final run also started from larger moments, whose state is taken, with no further relaxation, if it's over 3 meV lower. Another magnetic order may be lower still.", "tests": "Our sums gave free electrons' exact conductance within 1% in one, two and three dimensions, but they can miscount at a node or a small gap, usually upwards, unless the mesh there is very fine. Several metals' bulk conductances are within about 1% of those that a second code, our DFT code, gave by another method, and CoSi's and CuAl2's within 3%. A finer mesh moved most tested bulks' by at most about 1%. In seven films, of Cu, Ru, Mo, NiAl, MoP, CoSi and NbAs, a cutoff of 600 eV, 5 Å more vacuum, denser k-points or a finer mesh for the bands moved r²SCAN's conductance by at most 1.1%, its excess energy by 0.4% and its work function by 0.03 eV (0.7%). ", "lab_check": "The conductance hasn't been checked against measurements. The work functions missed our check, on 24 clean faces of ten elements, in films of 1.5 nm or more, against Derry, Kern and Worth's recommended values (as arXiv:1902.07811 quotes them). On average r²SCAN's were 0.28 eV (5.9%) off, PBEsol's 0.20 eV (4.2%) and RPBE's 0.41 eV (8.7%), mostly too low, where our mark was 5%. Their changes between faces were 38 to 43% off, against a mark of 35%, though about 89% had the right sign.", "doubts": ["Some of these results are doubtful; see the notes after them."], "results": {"r²SCAN": {"ballistic_conductance_along": {"[001]": {"in_quanta_of_2e2_over_h_per_nm_of_width": 3.31, "per_area_of_the_cross_section_per_fOhm_m2": 1.23, "the_bulk's_per_fOhm_m2": 0.434, "over_the_bulk's": 2.85, "quanta_with_the_chemical_potential_shifted_by_eV": {"-0.2": 3.04, "-0.1": 3.02, "+0.1": 3.52, "+0.2": 3.73}, "percent_in_the_up_spin": 42, "conductivity_over_the_bulk's_if_all_states_had_one_lifetime": 1.6}, "[1-10]": {"in_quanta_of_2e2_over_h_per_nm_of_width": 4.18, "per_area_of_the_cross_section_per_fOhm_m2": 1.56, "the_bulk's_per_fOhm_m2": 0.457, "over_the_bulk's": 3.41, "quanta_with_the_chemical_potential_shifted_by_eV": {"-0.2": 4.03, "-0.1": 4.06, "+0.1": 4.28, "+0.2": 4.38}, "percent_in_the_up_spin": 49, "conductivity_over_the_bulk's_if_all_states_had_one_lifetime": 3.59}}, "density_of_states_at_the_chemical_potential_per_eV_and_atom_of_the_conductor": 0.661, "the_bulk's_density_of_states": 0.127, "work_function_eV": 4.79, "excess_energy_eV_per_atom": 1.677, "excess_energy_per_nominal_surface_J_m2": 2.2, "moments_in_the_atoms'_spheres_muB": {"least": -0.04, "most": 1.25, "sum": 1.21}}, "PBEsol": {"lengths_scaled_by": 0.9995, "ballistic_conductance_along": {"[001]": {"in_quanta_of_2e2_over_h_per_nm_of_width": 4.65, "per_area_of_the_cross_section_per_fOhm_m2": 1.74, "the_bulk's_per_fOhm_m2": 0.445, "over_the_bulk's": 3.9, "quanta_with_the_chemical_potential_shifted_by_eV": {"-0.2": 4.73, "-0.1": 4.85, "+0.1": 4.54, "+0.2": 4.42}, "percent_in_the_up_spin": 36, "conductivity_over_the_bulk's_if_all_states_had_one_lifetime": 2.1}, "[1-10]": {"in_quanta_of_2e2_over_h_per_nm_of_width": 4.13, "per_area_of_the_cross_section_per_fOhm_m2": 1.54, "the_bulk's_per_fOhm_m2": 0.47, "over_the_bulk's": 3.28, "quanta_with_the_chemical_potential_shifted_by_eV": {"-0.2": 5.0, "-0.1": 4.58, "+0.1": 3.9, "+0.2": 3.71}, "percent_in_the_up_spin": 47, "conductivity_over_the_bulk's_if_all_states_had_one_lifetime": 2.87}}, "density_of_states_at_the_chemical_potential_per_eV_and_atom_of_the_conductor": 0.92, "the_bulk's_density_of_states": 0.135, "work_function_eV": 5.55, "excess_energy_eV_per_atom": 1.874, "excess_energy_per_nominal_surface_J_m2": 2.46, "moments_in_the_atoms'_spheres_muB": {"least": -0.02, "most": 0.64, "sum": 0.62}}, "RPBE": {"lengths_scaled_by": 1.0104, "ballistic_conductance_along": {"[001]": {"in_quanta_of_2e2_over_h_per_nm_of_width": 4.45, "per_area_of_the_cross_section_per_fOhm_m2": 1.64, "the_bulk's_per_fOhm_m2": 0.456, "over_the_bulk's": 3.6, "quanta_with_the_chemical_potential_shifted_by_eV": {"-0.2": 4.12, "-0.1": 4.21, "+0.1": 4.41, "+0.2": 4.4}, "percent_in_the_up_spin": 36, "conductivity_over_the_bulk's_if_all_states_had_one_lifetime": 1.84}, "[1-10]": {"in_quanta_of_2e2_over_h_per_nm_of_width": 4.02, "per_area_of_the_cross_section_per_fOhm_m2": 1.48, "the_bulk's_per_fOhm_m2": 0.481, "over_the_bulk's": 3.09, "quanta_with_the_chemical_potential_shifted_by_eV": {"-0.2": 4.45, "-0.1": 4.24, "+0.1": 3.75, "+0.2": 3.63}, "percent_in_the_up_spin": 44, "conductivity_over_the_bulk's_if_all_states_had_one_lifetime": 2.8}}, "density_of_states_at_the_chemical_potential_per_eV_and_atom_of_the_conductor": 1.09, "the_bulk's_density_of_states": 0.145, "work_function_eV": 5.15, "excess_energy_eV_per_atom": 1.51, "excess_energy_per_nominal_surface_J_m2": 1.94, "moments_in_the_atoms'_spheres_muB": {"least": -0.03, "most": 0.78, "sum": 0.75}}, "PBEsol+SOC": {"no_result": "It's magnetic in PBEsol, and we added spin–orbit coupling only where there are no moments."}}, "agreement_on_the_conductance_per_area": {"[001]": {"range_across_methods_as_percent_of_their_mean": 33, "it_is": "above the bulk's in every method"}, "[1-10]": {"range_across_methods_as_percent_of_their_mean": 5, "it_is": "above the bulk's in every method"}}, "inside_the_film": {"about": "In r²SCAN. The shares of the conductance along [001] weigh each state by its projections on the atoms' spheres, which favour d orbitals.", "layers": 1, "percent_of_the_conductance_by_layer_from_the_top": [["OsSi", 100.0]]}, "structure_in_r²SCAN": {"repeat_A": [[2.9396, 0.0, 0.0], [0.0, 4.1573, 0.0]], "currents'_directions": {"[001]": [1.0, 0.0, 0.0], "[1-10]": [0.0, 1.0, 0.0]}, "atoms_A": [["Os", 2.94, 2.079, 7.5], ["Si", 1.47, 0.0, 7.5]], "their_moments_muB": [1.25, -0.04]}, "notes_on_the_results": {"doubts": ["It has moments in r²SCAN, unlike the bulk in these runs. r²SCAN tends to overestimate a metal's moments, so they may be too large or spurious."]}, "run_times": ["r²SCAN relaxation of a bulk crystal, in VASP, 2 runs (2 atoms): 11 to 23 s each on 16 vCPUs (AMD EPYC, Intel Xeon).", "r²SCAN bands of a bulk crystal, in VASP (2 atoms): 184 s on 16 vCPUs (Intel Xeon).", "PBEsol relaxation of a bulk crystal, in VASP, 2 runs (2 atoms): 5 to 8 s each on 16 vCPUs (AMD EPYC).", "PBEsol bands of a bulk crystal, in VASP (2 atoms): 75 s on 16 vCPUs (AMD EPYC).", "RPBE relaxation of a bulk crystal, in VASP, 2 runs (2 atoms): 6 to 12 s each on 16 vCPUs (AMD EPYC).", "RPBE bands of a bulk crystal, in VASP (2 atoms): 102 s on 16 vCPUs (AMD EPYC).", "PBEsol bands with spin–orbit coupling of a bulk crystal, in VASP (2 atoms): 356 s on 16 vCPUs (AMD EPYC).", "PBEsol relaxation of a film, in VASP, 2 runs (2 atoms): 11 to 42 s each on 16 vCPUs (AMD EPYC, Intel Xeon).", "r²SCAN relaxation of a film, in VASP, 2 runs (2 atoms): 37 to 96 s each on 16 vCPUs (AMD EPYC).", "r²SCAN single point of a film, in VASP, 2 runs (2 atoms): 51 to 235 s each on 16 vCPUs (AMD EPYC).", "r²SCAN bands of a film, in VASP (2 atoms): 505 s on 16 vCPUs (AMD EPYC).", "r²SCAN single point of a bulk crystal, in VASP (2 atoms): 52 s on 16 vCPUs (AMD EPYC).", "PBEsol bands of a film, in VASP (2 atoms): 233 s on 16 vCPUs (Intel Xeon).", "PBEsol single point of a film, in VASP (2 atoms): 55 s on 16 vCPUs (AMD EPYC).", "PBEsol single point of a bulk crystal, in VASP (2 atoms): 32 s on 16 vCPUs (Intel Xeon).", "RPBE bands of a film, in VASP (2 atoms): 204 s on 16 vCPUs (AMD EPYC).", "RPBE single point of a film, in VASP (2 atoms): 61 s on 16 vCPUs (AMD EPYC).", "RPBE single point of a bulk crystal, in VASP (2 atoms): 55 s on 16 vCPUs (Intel Xeon)."]}